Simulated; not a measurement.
{"formula": "Ba2ZnTeO6", "space_group": "R-3m", "property": "point defect", "of": {"defect": "Ba vacancy", "site": ["Ba", "6c", 0, 0, 0.2812]}, "method": {"name": "r²SCAN supercell at one k-point, searched from several starting structures in PBEsol, corrected for its size, and set against HSE06's band edges", "program": "VASP 6.6.1, with our DFT code for the band edges and the permittivity, and pydefect 0.10.1 for the correction", "known_error": "This sort of defect wasn't checked systematically, but donors' levels deeper than 0.1 eV were 0.4 eV from measured ones on average, and anion vacancies' 0.6 eV, and localised holes were up to 0.8 eV too deep; formation energies were 0.5 eV off for Schottky and Frenkel pairs, nearly all in halides, and a like calculation of neutral oxygen vacancies was 0.8 eV off."}, "notes": ["At a charge of 0 or above, the vacancy's holes can bond the anions around it in many ways. So further starting structures brought those anions together, or moved one towards the empty site. The most promising new structures, if any, were also relaxed in r²SCAN, and count where it finds them clearly lower. A still lower one isn't ruled out.", "The remaining notes are on the crystal's structure and ground state.", "The gap in r²SCAN is typically 20 to 30% too narrow, by our tests."], "caution": "Some of these results are doubtful; see the notes after them.", "structure": {"cell": {"a": 5.835, "c": 28.715}, "sites": [["Ba", "6c", 0, 0, 0.1276], ["Ba", "6c", 0, 0, 0.2812], ["Zn", "6c", 0, 0, 0.4032], ["Te", "3a", 0, 0, 0], ["Te", "3b", 0, 0, 0.5], ["O", "18h", 0.1531, 0.8469, 0.4598], ["O", "18h", 0.1553, 0.8447, 0.0391]], "relaxed_in": "r²SCAN", "starting_structure": "a calculated one from the Materials Cloud three-dimensional crystals database, as copied in the data set Massive Atomic Diversity"}, "values": {"host_band_gap_eV": 3.84, "stable_charges": null, "transition_levels": [{"charges": "+1/0", "above_valence_band_eV": null, "below_conduction_band_eV": null}, {"charges": "0/-1", "above_valence_band_eV": null, "below_conduction_band_eV": null}, {"charges": "-1/-2", "above_valence_band_eV": 1.01, "below_conduction_band_eV": 2.83, "kind": "hole localised at the defect"}], "formation_energy_with_fermi_level_at_valence_band_top_eV": {"+2": 3.71, "+1": 3.28, "0": null, "-1": 4.46, "-2": 5.47}, "formation_energy_with_fermi_level_in_mid_gap_eV": 1.63, "growth_for_these_energies": {"favours_the_defect": "most", "chemical_potentials_from_elements_at_0_K_eV": {"Ba": -5.92}, "in_equilibrium_with": ["O₂ gas at 1000 K and 1 bar", "solid Zn₃TeO₆ from the Materials Project", "solid BaZnTe₂O₇ from the Materials Project"]}, "opposite_growth": {"chemical_potentials_from_elements_at_0_K_eV": {"Ba": -4.08}, "in_equilibrium_with": ["solid ZnO from the Materials Project", "solid Ba₃TeO₆ (structure by analogy)", "solid BaTe from the Materials Project"], "adds_to_formation_energy_eV": 1.84}, "unpaired_electrons": {"+1": 1, "0": 0, "-1": 1, "-2": 0}, "capture_of_a_carrier": {"charge_before": -1, "captures": "electron", "zero_phonon_line_eV": 2.83, "relaxation_energy_eV": 1.38, "mean_phonon_energy_meV": 53, "huang_rhys_factor": 26.3, "classical_barrier_to_nonradiative_capture_eV": 0.38, "emission_peak_if_radiative_eV": 1.45, "emission_width_at_300_K_eV": 0.72}}, "ground_state": {"method": "r²SCAN", "program": "our DFT code", "energy_above_hull_meV_per_atom": 0, "magnetic_order": "none"}, "notes_on_the_results": {"notes": ["The perfect crystal gains by a distortion that a defect or a carrier set off in another calculation, so it is probably unstable at 0 K, and these numbers are for the undistorted form.", "Charges from +2 to −2 were calculated, in a supercell of 60 atoms whose images lie 10.1 Å apart. There, at one mean-value k-point, away from Γ, VASP relaxed 33 defect structures with PBEsol, and then, with r²SCAN, the best at each charge that the defect held. A relaxation stops, often at its first step in the second functional, once it is predicted to gain under 4 meV more in the first or 8 meV in the second, and that gain is counted. One that runs out of steps may have up to 50 meV left. The size correction (after Kumagai and Oba) uses a static permittivity of 17 to 23 by axis. Of two sites it is on the one that is lowest at a charge of −2, by 0.55 eV in PBEsol. Its other charges were started only there, and on another site its levels may differ.", "Aligned by the mean electrostatic potential, HSE06's valence-band top lies 0.84 eV below r²SCAN's, and its conduction-band bottom 0.27 eV above r²SCAN's, whose gap is 2.72 eV with the supercell's settings. These values leave out spin–orbit coupling, which hardly changes the ground state's gap. Unless it is said below, a deep level stays put while those edges move, so its depth changes by that edge's shift.", "The charges' crossing (+1/−2) lies 0.73 eV above the valence-band top. At the level (−1/−2) the hole is localised on a pair of O that were 2.66 Å apart. Its energy is taken from the orbital that it empties, in the distorted cell with that orbital filled, since r²SCAN would spread it out, and moves with the valence-band top from r²SCAN to HSE06.", "At a charge of −2, its 12 nearest O (at first 2.81 to 3.18 Å away) move about 0.1 Å outwards, and its 3 nearest Zn (at first 3.41 Å away) move about 0.2 Å inwards. At a charge of +1, with one unpaired electron and 82% of the atoms' spin on two O, one O atom nearby moves 1.9 Å, and then has 1 O at 1.34 Å. At a charge of −1 the defect has the localised hole. It is shared by two O, which close from 2.66 to 2.32 Å and hold 45% of its orbital each.", "At a charge of +2 it or the atoms near it can rearrange, but the best such structure that was found misses being stable by 0.43 eV where it comes nearest: one Zn atom nearby moves 2.6 Å towards the site, and then has 4 O at 1.94 to 2.05 Å, and 4 atoms have between them formed 2 O–O bonds of 1.50 to 1.55 Å.", "At a charge of −1 the defect can capture an electron from the conduction-band bottom, which frees 2.83 eV. The atoms then move, by 3.7 amu^½ Å in mass-weighted distance, and give 1.38 eV to phonons, so the emission peaks at 1.45 eV. Of that relaxation, 0.38 eV is the correction for the cell's size, mostly for the ions' polarisation beyond it. The motion and its forces are only those within the cell. By the forces that set off that motion, the phonons' mean energy is 53 meV, and so the Huang–Rhys factor is 26. That makes the band 0.64 eV wide at half its height in the cold, and 0.72 eV at 300 K. The two states' parabolas cross 0.38 eV up, which is the classical barrier to capture without light. Any error in HSE06's gap passes into these energies. Stiff modes rule the phonons' mean energy, so the Huang–Rhys factor is a lower bound. In our tests in GaN, this method's emission peaks were 0.15 to 0.9 eV too low.", "The closed shell at a charge of 0 came out unstable beside a stable open one, from whose structure it wasn't started. So a lower form or spin of it may have been missed, and its energy and levels aren't settled. Whether the perfect crystal traps a hole as deeply isn't known.", "These numbers aren't settled, and are only for information. The charges that came out stable are +1, −1 and −2. With the Fermi level at the valence-band top, the formation energy came out at 4.44 eV at a charge of 0. Counted from the valence-band top, the runs put the level (+1/−1) at 0.59 eV.", "O₂ is taken as no richer than at 1000 K and 1 bar, and all else is at 0 K. With the Fermi level less than 1.10 eV below the conduction-band bottom its energy is below zero, so it would form until it had pushed the Fermi level back.", "Its structure at a charge of 0 isn't described here, and may differ by bonds that are broken or made. Only the nearest neighbours are listed, so longer bonds may be left out. HSE06 often makes so wide a gap too narrow, by a few tenths of an eV or, in the widest, by over 2 eV, so levels may lie further from one edge or both than is given, and one just inside the true gap may be missed. The edges' error also passes into the formation energies of charged states, and of those with a shallow or localised carrier.", "Another form of this crystal is 1 meV per atom lower, so this one may be unstable to a distortion that this supercell can't hold."]}, "run_times": {"this_property": ["Our DFT code, r²SCAN single point (20 atoms, 32 k-points): 9 s on 4 vCPUs (AMD EPYC).", "Our DFT code, HSE06 single point (20 atoms, 32 k-points): 55 s on 16 vCPUs (Intel Xeon).", "Our DFT code, r²SCAN single point with band energies (20 atoms, 64 k-points, bands at 4 k-points): 11 s on 4 vCPUs (AMD EPYC).", "Our DFT code, r²SCAN DFPT Γ-point phonons, permittivity and Born charges with their ground state (20 atoms, 64 k-points, further k-points of its own for the field's response): 51 s on 16 vCPUs (AMD EPYC).", "pydefect, finite-size charge corrections, 33 runs: 2 to 5 s each on 4 vCPUs, summing to 92 s.", "Its runs, timed or not, include those on the perfect crystal, and any on an element, but not those behind its hull of competing phases."]}}